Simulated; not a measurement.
{"formula": "MgInGa", "space_group": "Amm2", "property": "orbital make-up of the electronic states", "method": {"name": "r²SCAN, with Löwdin's projections of the states", "program": "our DFT code", "known_error": "In our tests on 61 crystals, our DFT code and VASP agreed within 0.05 eV on a centre and 1 point on a share nine times in ten, but another choice of orbitals often changes a share by 10 to 60% of itself, and typically moves a centre by 0.1 eV, or by 0.3 for an early metal's d and 0.7 for a metal's p."}, "notes": ["Our DFT code projects the states on free atoms' orbitals, made orthogonal by Löwdin's method, and our own script averages over energy, so counts and shares are approximate.", "A shell's centre is the mean energy of the middle 80% of its filled states, over all its element's atoms, and its marks are the means around their 10% and 90% points. Its count includes its share of the bonds, so a formally empty shell has one too.", "Energies are from the Fermi level, and states are counted down to −17 eV. A shell may have gaps between its marks, so its centre is a mean and needn't be a level. Weight in a distant band can pull a mark far out, and the centre too.", "Densities of states are of both spins, and are converged to about 5%, except beside narrow peaks and in dips. Those at the Fermi level are averaged over about 0.1 eV, so beside a steep edge they take in its tail.", "The rest of the states lies in shells that aren't named, such as most elements' outer s, or in no orbital, as between the atoms. Most metals' empty p shells aren't projected on, so their neighbours' counts and shares take in part of that weight.", "These states are calculated without spin–orbit coupling, which would split In 5p."], "structure": {"cell": {"a": 4.237, "b": 4.507, "c": 13.206}, "sites": [["Mg", "2a", 0, 0, 0], ["Mg", "2a", 0, 0, 0.3224], ["In", "2a", 0, 0, 0.6535], ["In", "2b", 0.5, 0, 0.8322], ["Ga", "2b", 0.5, 0, 0.1577], ["Ga", "2b", 0.5, 0, 0.4876]], "relaxed_in": "r²SCAN", "starting_structure": "a calculated one from the Alexandria database"}, "values": {"filled_shells": {"In 5s": {"electrons_per_atom": 1.3, "centre_eV": -5.26, "lower_mark_eV": -9.0, "upper_mark_eV": -1.2}, "In 5p": {"electrons_per_atom": 2.3, "centre_eV": -3.63, "lower_mark_eV": -8.0, "upper_mark_eV": -0.7}, "Ga 4s": {"electrons_per_atom": 1.4, "centre_eV": -5.53, "lower_mark_eV": -9.1, "upper_mark_eV": -1.3}, "Ga 4p": {"electrons_per_atom": 2.3, "centre_eV": -3.28, "lower_mark_eV": -7.6, "upper_mark_eV": -0.6}}, "states_at_the_fermi_level_per_eV_per_atom": 0.37, "mean_states_per_eV_per_atom_in_ranges_from_the_fermi_level": {"−1.5 to 0 eV": 0.36, "−0.3 to 0 eV": 0.37, "0 to 0.3 eV": 0.38, "0 to 1.5 eV": 0.39}, "shares_at_the_fermi_level_percent": {"Ga 4p": 32, "In 5p": 30, "Ga 4s": 11, "In 5s": 10, "the rest": 16}, "states_at_the_fermi_level_per_eV_per_atom_of_its_element": {"In 5s": 0.11, "In 5p": 0.34, "Ga 4s": 0.13, "Ga 4p": 0.36}}, "ground_state": {"method": "r²SCAN", "program": "our DFT code", "energy_above_hull_meV_per_atom": 90, "magnetic_order": "none"}, "notes_on_the_results": {"notes": ["Within 1.5 eV of the Fermi level the density of states, per eV and atom and averaged over about 0.1 eV, is highest (0.44) at +1.25 eV. Within 1.5 eV of the Fermi level it is lowest (0.34) at −0.45 eV.", "The remaining notes are on the crystal's structure and ground state.", "The crystal's relaxation began in space group Pm with 6 atoms in the primitive cell, and ended within 0.03 Å of the higher symmetry of space group Amm2.", "The crystal lies 90 meV per atom above another structure of this formula, one from Alexandria in space group F-43m."]}, "run_times": {"this_property": ["Our DFT code, r²SCAN single point with density of states (6 atoms, 432 k-points, 2,560-point k-mesh for the density of states): 33 s on 16 vCPUs (AMD EPYC)."]}}